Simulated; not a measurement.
{"formula": "Sc3IrZn", "space_group": "Cmcm", "property": "Bader charges", "method": {"name": "r²SCAN, with Bader's analysis of the density", "program": "our DFT code", "known_error": "In our tests on over 100 crystals, our DFT code's and VASP's mean charges of an element differed by 0.01 e in the median, and by about 0.3 e at most, in perchlorates, where our DFT code's match a calculation with all the electrons."}, "notes": ["Sites are numbered by element in the order of the structure's list, and are given only where an element's atoms differ by 0.05 e or more.", "A Bader charge is not an oxidation state: in a salt it's usually smaller, and in an alloy it also counts how the atoms share the space.", "Our own script averages the atoms' charges, and gives any maximum of the density on a bond between two like atoms of a non-metal or metalloid to those atoms.", "Electrons between the atoms, as in an electride, count as an atom's unless the density has a maximum there.", "The values leave out spin–orbit coupling."], "structure": {"cell": {"a": 4.616, "b": 17.946, "c": 4.627}, "sites": [["Sc", "4c", 0, 0.071, 0.25], ["Sc", "4c", 0, 0.2497, 0.25], ["Sc", "4c", 0, 0.4275, 0.25], ["Ir", "4c", 0, 0.8425, 0.25], ["Zn", "4c", 0, 0.6599, 0.25]], "relaxed_in": "r²SCAN", "starting_structure": "a calculated one from the Alexandria database"}, "values": {"mean_charges_e": {"Sc": 1.33, "Ir": -2.81, "Zn": -1.18}, "charges_of_unlike_sites_e": {"Sc1": 1.26, "Sc2": 1.56, "Sc3": 1.17}, "mean_basin_volumes_Å3": {"Sc": 13.4, "Ir": 33.0, "Zn": 22.6}}, "ground_state": {"method": "r²SCAN", "program": "our DFT code", "energy_above_hull_meV_per_atom": 73, "magnetic_order": "none"}, "run_times": {"this_property": ["Our DFT code, r²SCAN single point with Bader charges (10 atoms, 540 k-points): 69 s on 4 vCPUs (Intel Xeon)."]}}